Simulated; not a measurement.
{"formula": "KZr2(PO4)3", "space_group": "R-3c", "property": "refractive index and optical absorption", "method": {"name": "r²SCAN by independent particles, moved to HSE06's gap, without excitons, local fields, phonons or spin–orbit coupling", "program": "dft", "known_error": "In our tests on 54 crystals with direct gaps over 1.2 eV, it missed the refractive index measured below the gap by 3% on average, while Abbe numbers were about a quarter too high, and absorption near the edge was often only half the measured."}, "notes": ["The onsets share the error of HSE06's gap. In our tests on 19 crystals other than halides to which it gave over 6 eV, HSE06 missed the measured gap, mostly an edge of absorption, by 0.65 eV on average, and was usually too narrow.", "Coordinates of k are in the reciprocal axes of the conventional cell.", "The remaining notes are on the crystal's structure and ground state.", "The gap in r²SCAN is typically 20 to 30% too narrow, by our tests."], "values": {"refractive_index_at_long_wavelengths": 1.65, "electronic_permittivity": 2.72, "refractive_index_at_589_nm": 1.67, "refractive_index_at_589_nm_by_polarisation": {"across c": 1.66, "along c": 1.68}, "birefringence_at_long_wavelengths": 0.019, "birefringence_at_589_nm": 0.02, "abbe_number": 49, "onset_of_direct_absorption_at_1_per_μm_eV": 6.46, "onset_above_band_gap_eV": 0.17, "onset_of_direct_absorption_at_10_per_μm_eV": 6.6, "direct_absorption_at_589_nm_per_μm": 0, "efficiency_of_an_ideal_solar_cell_0.5_μm_thick_by_direct_absorption_percent": 0.0}, "measured": ["Measured: refractive index 1.656 (at 589 nm, least principal value).", "Measured: refractive index 1.656 (kosnarite, single crystal, at 589 nm, in the basal plane).", "Measured: refractive index 1.682 (kosnarite, single crystal, at 589 nm, along c).", "Measured: refractive index 1.682 (at 589 nm, greatest principal value)."], "structure": {"cell": {"a": 8.78, "c": 23.976}, "sites": [["K", "6b", 0, 0, 0], ["Zr", "12c", 0, 0, 0.1492], ["P", "18e", 0.2872, 0, 0.25], ["O", "36f", 0.0256, 0.1987, 0.9045], ["O", "36f", 0.0413, 0.2098, 0.1988]], "relaxed_in": "r²SCAN", "starting_structure": "a measured one from the Crystallography Open Database"}, "ground_state": {"method": "r²SCAN", "program": "dft", "energy_above_hull_meV_per_atom": 0, "magnetic_order": "none"}, "notes_on_the_results": {"notes": ["Every transition is moved up by 1.21 eV, which makes the least direct gap 6.32 eV, as in HSE06. The band gap in HSE06 is 6.29 eV, and without phonons nothing is absorbed between the two.", "The transition across r²SCAN's least direct gap, at a point near k = (0, 0, 0.75), is forbidden or nearly so: its Kane energy 2|p|²/m is under 0.01 eV. The first transition at that point whose mean Kane energy is 1 eV or more lies 0.33 eV higher.", "Some polarisation reaches 1 per μm at 6.43 eV, and at 6.54 eV all of them do, a spread of 0.11 eV. By axis, it is first reached at 6.43 eV across c and 6.54 eV along c.", "Up to 13 eV, the mean ε₂, smoothed, has peaks of 4.1 at 7.3 eV, 1.8 at 8.7 eV and 3.0 at 12.4 eV."]}, "run_times": {"this_property": ["HSE06 single point with band energies (36 atoms, 16 k-points, bands at 4 k-points): 44 s on 16 vCPUs (AMD EPYC).", "r²SCAN single point with independent-particle optics (36 atoms, 50 k-points, 132 empty bands): 16 min on 4 vCPUs (AMD EPYC).", "r²SCAN single point with independent-particle optics (36 atoms, 50 k-points, 1 k-point for the optics, 90 empty bands): 21 s on 16 vCPUs (AMD EPYC).", "Together these used 82 vCPU-minutes."]}}